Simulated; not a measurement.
{"formula": "Mo5B2P", "space_group": "I4/mcm", "property": "Raman spectrum", "method": {"name": "harmonic modes at Γ, from force constants by perturbation theory in r²SCAN", "program": "The DFT code, with our own scripts for the modes and their symmetries", "known_error": "In our tests on 8 metals, half of 23 measured Raman lines were met within 2.1%, but three were 13 to 15% off."}, "notes": ["Only a few kinds of bond are examined in naming a mode's motion, so it may also stretch others.", "The lines' areas aren't calculated.", "The k-points can move a metal's low modes far: in our tests a denser mesh raised one by half in one metal, and made a large imaginary one real in another."], "caution": "Some of these results are doubtful; see the notes after them.", "structure": {"cell": {"a": 5.972, "c": 11.091}, "sites": [["Mo", "4c", 0, 0, 0], ["Mo", "16l", 0.1664, 0.6664, 0.14], ["B", "8h", 0.3818, 0.8818, 0], ["P", "4a", 0, 0, 0.25]], "relaxed_in": "r²SCAN", "starting_structure": "a calculated one from the Materials Cloud three-dimensional crystals database, as copied in the data set Massive Atomic Diversity"}, "values": {"lines_allowed_by_symmetry": 13, "strongest_line_cm-1": null, "strongest_line_percent_of_area": null, "strongest_line_efficiency_1e-9_per_cm_per_sr": null, "total_efficiency_1e-9_per_cm_per_sr": null, "lines": [{"frequency_cm-1": 126, "symmetry": "B1g", "kinetic_energy_and_motion": "Mo 99%"}, {"frequency_cm-1": 155, "symmetry": "Eg", "kinetic_energy_and_motion": "Mo 100%"}, {"frequency_cm-1": 163, "symmetry": "A1g", "kinetic_energy_and_motion": "Mo 98%"}, {"frequency_cm-1": 173, "symmetry": "Eg", "kinetic_energy_and_motion": "Mo 99%"}, {"frequency_cm-1": 176, "symmetry": "B2g", "kinetic_energy_and_motion": "Mo 100%"}, {"frequency_cm-1": 201, "symmetry": "Eg", "kinetic_energy_and_motion": "Mo 87%"}, {"frequency_cm-1": 228, "symmetry": "B2g", "kinetic_energy_and_motion": "Mo 98%"}, {"frequency_cm-1": 254, "symmetry": "A1g", "kinetic_energy_and_motion": "Mo 99%"}, {"frequency_cm-1": 358, "symmetry": "Eg", "kinetic_energy_and_motion": "P 87%"}, {"frequency_cm-1": 496, "symmetry": "A1g", "kinetic_energy_and_motion": "B 97%; stretches B–B"}, {"frequency_cm-1": 506, "symmetry": "B2g", "kinetic_energy_and_motion": "B 98%; stretches B–B"}, {"frequency_cm-1": 538, "symmetry": "Eg", "kinetic_energy_and_motion": "B 98%; turns B₂ groups"}, {"frequency_cm-1": 590, "symmetry": "B1g", "kinetic_energy_and_motion": "B 99%; turns B₂ groups"}], "optical_modes_by_where_symmetry_allows_them": {"Raman": "3A1g + 2B1g + 3B2g + 5Eg", "infrared": "4A2u + 7Eu", "neither Raman nor infrared": "2A1u + 3A2g + 3B1u + B2u"}}, "ground_state": {"method": "r²SCAN", "program": "dft", "energy_above_hull_meV_per_atom": 0, "magnetic_order": "none"}, "notes_on_the_results": {"notes": ["In r²SCAN the crystal has no gap, so any laser would be in resonance.", "In its harmonic spectrum, by frozen waves, a mode at Γ or on the zone's boundary is too soft, beside the calculation's noise, to be sure of its frequency or that it's real."]}, "run_times": {"this_property": ["r²SCAN DFPT Γ-point phonons with their ground state (16 atoms, 432 k-points): 22 min on 16 vCPUs (AMD EPYC)."]}}